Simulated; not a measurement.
{"material": "amorphous Nb₀.₆Si₀.₄O₂.₃ on monolayer MoTe₂", "family": "amorphous insulators on monolayer channels", "design": {"channel": "MoTe2", "host": "Nb", "guest": "Si", "share": 0.4, "nitrogen": 0}, "what": "one periodic stack of amorphous Nb₀.₆Si₀.₄O₂.₃ and monolayer MoTe₂, with two interfaces", "formula": "Mo12Nb26H8O103Si17Te24", "method": "A stack is periodic, with one perfect trigonal prismatic sheet of 12 formula units between the two faces of a film of the insulator. The film was melted and quenched alone by the learned potential PET-MAD, with every mass set to 25 u, and four hydrogens on each face, which extra anions balance (two H₂O in an oxide). Restraints kept it within 21 Å, the anions apart, and each hydrogen on an anion near its face. That potential, with D3's dispersion, laid the sheet on the film and set the stack's height. Then r²SCAN+rVV10 relaxed its atoms for up to about eight steps at Γ, and r²SCAN at one other k-point lined up the sheet and the film's middle by the potentials at their atoms. The insulator's edges are medians over 6 cells of the glass alone, which PET-MAD quenched and r²SCAN relaxed. They are from PBE0 with 1/ε∞ of exact exchange, in one snapshot of PET-MAD's zero-point and 300 K vibrations. The sheet is cut from the 2H crystal, as r²SCAN+rVV10 relaxes that. Its edges are the free sheet's in HSE06, each moved as spin–orbit coupling moves r²SCAN's. The code is our DFT code, but for the crystal, the spin–orbit shifts and the glass's ε∞, which are VASP's. VASP is version 6.6.1, in our patched build r9 for the channel, and our patched build r10 for the permittivity. Stacks and cells of the glass are tested by their structures, with limits of our own, and those that fail are left out of the means. A stack fails if its film flew apart in the melt, if its film is polarised, if it holds a molecule of N₂, or if it partly crystallised. A cell of the glass fails for either of the last two reasons, and also counts as partly crystallised if neighbouring cations' bond-order vectors q₆ overlap by over 0.5 on average. One with a bond between two anions is also run in r²SCAN on 2×2×2 k-points, and fails unless it has a gap of at least 0.5 eV there. Any that fail several tests are counted under only one. The method's own check against measurements was made without these tests. A film counts as polarised if its ions' formal charges, such as −2 for O, add up to a dipole of over 15 e Å, or if its potential varies by over 1 eV with depth. That potential is r²SCAN's at the atoms, less the bulk glass's, averaged over each of six layers 3 Å deep, and without the part that the two surfaces share in the median of this design's films. In 1 of the 6 cells of the glass that count, the relaxation stopped with a force of over 0.1 eV/Å left. The largest is 0.11 eV/Å. In 5 of the 6 cells of the glass that count, the conduction edge passes over a different number of empty levels in the snapshot than at rest, so its shift with the vibrations is partly a change of level. PET-MAD gives forces in two ways, as the gradient of its energy and by a quicker direct prediction, which needn't agree with it. The glass alone was quenched with the gradient. The stacks, and the glasses in the method's own check against measurements, were quenched with the direct forces.", "check_against_measurements": {"summary": "This method failed its check, against 20 barriers for holes by photoemission on MoS₂ and WS₂ of one or more layers. A change of insulator was 1.31 eV off (root mean square), where 0.5 was allowed and predicting no change gives 1.28. The values were 1.0 eV off, and the worst, one each of TiO₂ and ZnO, 2.5 eV. Three changes of channel on silica were 0.95 eV off, against 0.57. Six conduction edges by internal photoemission were from 0.4 eV too low to 1.4 eV too high. These figures are from before hydrogen was tethered to the anions in the melt. The channel's gap, which the barrier for electrons subtracts, is unchecked, as are the density, the permittivity and the bonds.", "properties": {}}, "caveats": ["A stack has a gap if r²SCAN gives it over 0.3 eV at its one k-point. The others are averaged in, and the mean is unsound if they are the majority.", "By our own rule, a cell is partly crystallised if its cations' strongest Bragg peak is over half a perfect crystal's. Glassy ones have 0.15 to 0.4 of it, and some lie between.", "The hybrid's gaps of these glasses can miss those of real films by about 2 eV either way. Silica's is 9.9 eV against a measured 8.9 (Afanas'ev and Stesmans, 2000).", "The quick quench leaves defects in some films, such as molecules of water, or silicon with under four anions."], "caution": "Some of these results are doubtful; see the notes after them.", "this_stack": {"electron_barrier_ev": 0.121, "hole_barrier_ev": 4.334, "r2scan_gap_at_one_k_point_ev": 0.576}, "mean_of_all_stacks": {"electron_barrier_ev": null, "hole_barrier_ev": null, "percent_with_a_gap": 46.667}, "stacks_in_the_mean": "15 of 16", "partly_crystallised": false, "strongest_bragg_peak_of_the_cations": 0.224, "closest_pair_across_without_hydrogen": {"atoms": "Te–O", "angstrom": 2.9}, "hydrogens_on_no_anion": 0, "oxygens_with_two_or_more_hydrogens": 0, "silicons_with_under_four_anions": 0, "quench_ps": 13.8, "structure_from_learned_potential": {"lattice_angstrom": [[12.271, 0.0, 0.0], [-6.135, 10.627, 0.0], [0.0, 0.0, 28.396]], "sites_fractional": [["Mo", 0.1703, 0.6816, 0.0588], ["Te", 0.8365, 0.3473, 0.9948], ["Te", 0.8359, 0.3469, 0.1215], ["Mo", 0.3369, 0.0137, 0.0582], ["Te", 0.0027, 0.6838, 0.9967], ["Te", 0.002, 0.6782, 0.1215], ["Mo", 0.17, 0.1819, 0.0583], ["Te", 0.8367, 0.8471, 0.9962], ["Te", 0.8348, 0.847, 0.1227], ["Mo", 0.3379, 0.514, 0.059], ["Te", 0.0021, 0.1802, 0.9952], ["Te", 0.0034, 0.1812, 0.1217], ["Mo", 0.5019, 0.8462, 0.0587], ["Te", 0.1712, 0.5144, 0.9964], ["Te", 0.1699, 0.5138, 0.1217], ["Mo", 0.5026, 0.347, 0.0582], ["Te", 0.1688, 0.0133, 0.9957], ["Te", 0.1728, 0.0174, 0.1214], ["Mo", 0.6688, 0.6797, 0.059], ["Te", 0.3361, 0.3477, 0.9947], ["Te", 0.3367, 0.3467, 0.1219], ["Mo", 0.8362, 0.0142, 0.059], ["Te", 0.5031, 0.68, 0.9953], ["Te", 0.5028, 0.6805, 0.1225], ["Mo", 0.6699, 0.1806, 0.0583], ["Te", 0.3358, 0.8464, 0.9948], ["Te", 0.336, 0.8475, 0.122], ["Mo", 0.8353, 0.5132, 0.0582], ["Te", 0.5032, 0.1802, 0.9947], ["Te", 0.5032, 0.1804, 0.1213], ["Mo", 0.0031, 0.8487, 0.0599], ["Te", 0.6692, 0.5139, 0.9948], ["Te", 0.6689, 0.5127, 0.1217], ["Mo", 0.0027, 0.3472, 0.0585], ["Te", 0.669, 0.0125, 0.9953], ["Te", 0.6686, 0.0134, 0.1219], ["O", 0.0963, 0.6879, 0.6337], ["O", 0.1839, 0.5496, 0.6157], ["Si", 0.396, 0.7575, 0.837], ["Nb", 0.8614, 0.0494, 0.4356], ["O", 0.7502, 0.4367, 0.4817], ["O", 0.5786, 0.4531, 0.4112], ["O", 0.6966, 0.5217, 0.6975], ["O", 0.8534, 0.1306, 0.6154], ["Nb", 0.8748, 0.7503, 0.4626], ["O", 0.1767, 0.0679, 0.399], ["Nb", 0.1714, 0.5734, 0.7604], ["Si", 0.9595, 0.1513, 0.7344], ["O", 0.7897, 0.3626, 0.7042], ["O", 0.0298, 0.3967, 0.4699], ["Si", 0.4388, 0.0825, 0.3699], ["O", 0.4293, 0.1677, 0.6014], ["O", 0.9635, 0.0746, 0.3689], ["O", 0.0181, 0.5577, 0.9144], ["O", 0.579, 0.0797, 0.496], ["O", 0.8096, 0.2917, 0.4116], ["O", 0.5584, 0.7565, 0.3979], ["O", 0.2519, 0.181, 0.4889], ["O", 0.1063, 0.3896, 0.884], ["Nb", 0.3787, 0.9376, 0.4829], ["O", 0.6369, 0.9755, 0.5748], ["Nb", 0.7643, 0.6406, 0.3324], ["O", 0.4373, 0.9053, 0.8412], ["Nb", 0.2631, 0.6976, 0.6529], ["Si", 0.0965, 0.7217, 0.5123], ["O", 0.5496, 0.2811, 0.6794], ["O", 0.5625, 0.3497, 0.8647], ["O", 0.4532, 0.5483, 0.3439], ["O", 0.3058, 0.6073, 0.7006], ["O", 0.1825, 0.7415, 0.3751], ["O", 0.0249, 0.8096, 0.4109], ["O", 0.5158, 0.7056, 0.2635], ["Si", 0.4826, 0.7634, 0.4425], ["Nb", 0.0297, 0.7886, 0.2776], ["Si", 0.2645, 0.9341, 0.7197], ["O", 0.365, 0.2452, 0.7775], ["O", 0.8197, 0.3014, 0.5143], ["O", 0.2911, 0.6826, 0.8788], ["O", 0.9421, 0.3925, 0.6345], ["O", 0.112, 0.2298, 0.6217], ["O", 0.5295, 0.6232, 0.6778], ["O", 0.9436, 0.0108, 0.5816], ["Nb", 0.2602, 0.3219, 0.7804], ["O", 0.5783, 0.1062, 0.3617], ["O", 0.9443, 0.2629, 0.7099], ["Nb", 0.7293, 0.3724, 0.5518], ["O", 0.3473, 0.961, 0.3371], ["O", 0.8523, 0.082, 0.774], ["O", 0.737, 0.0445, 0.3982], ["O", 0.9737, 0.5602, 0.4128], ["O", 0.8571, 0.689, 0.2677], ["O", 0.8839, 0.7608, 0.7257], ["O", 0.3708, 0.7517, 0.3275], ["Nb", 0.6039, 0.458, 0.4724], ["O", 0.6295, 0.3614, 0.7664], ["Nb", 0.3816, 0.2109, 0.5429], ["O", 0.2088, 0.7994, 0.4753], ["O", 0.3327, 0.3172, 0.5765], ["O", 0.3364, 0.3336, 0.4042], ["O", 0.4543, 0.8766, 0.4362], ["O", 0.6313, 0.4796, 0.3229], ["O", 0.8798, 0.9033, 0.4274], ["O", 0.2659, 0.3462, 0.8411], ["O", 0.9597, 0.6705, 0.3364], ["Si", 0.0368, 0.693, 0.3862], ["Nb", 0.7409, 0.9473, 0.6314], ["O", 0.6304, 0.7844, 0.5953], ["O", 0.3561, 0.0517, 0.5189], ["O", 0.3105, 0.4306, 0.6524], ["O", 0.3667, 0.0464, 0.6863], ["Nb", 0.3534, 0.533, 0.5002], ["O", 0.5388, 0.1207, 0.7879], ["Nb", 0.0296, 0.5455, 0.5991], ["O", 0.4328, 0.2114, 0.3641], ["O", 0.1725, 0.4369, 0.7765], ["O", 0.6512, 0.6961, 0.7636], ["O", 0.7914, 0.05, 0.4929], ["O", 0.1362, 0.9426, 0.7166], ["O", 0.9589, 0.6698, 0.488], ["O", 0.2118, 0.3764, 0.4999], ["Si", 0.9248, 0.3769, 0.6914], ["Nb", 0.6929, 0.6759, 0.7079], ["O", 0.5113, 0.7329, 0.844], ["O", 0.2471, 0.7987, 0.7026], ["Si", 0.2639, 0.297, 0.6274], ["O", 0.1949, 0.0747, 0.5697], ["O", 0.0968, 0.2014, 0.7588], ["O", 0.5449, 0.7663, 0.4949], ["O", 0.3496, 0.6259, 0.4483], ["O", 0.374, 0.6094, 0.5579], ["O", 0.0416, 0.9211, 0.3143], ["O", 0.0103, 0.8668, 0.6311], ["O", 0.785, 0.8316, 0.6655], ["Nb", 0.5277, 0.7488, 0.3291], ["O", 0.0204, 0.1853, 0.4534], ["Si", 0.9842, 0.1576, 0.5911], ["O", 0.5771, 0.3739, 0.5475], ["O", 0.0745, 0.5734, 0.8133], ["O", 0.306, 0.2189, 0.6627], ["Nb", 0.7048, 0.118, 0.5344], ["Nb", 0.5025, 0.2517, 0.8089], ["Nb", 0.3295, 0.1941, 0.4327], ["Nb", 0.0217, 0.9669, 0.377], ["Si", 0.4142, 0.1778, 0.658], ["Nb", 0.9757, 0.9012, 0.6916], ["O", 0.0624, 0.8537, 0.2152], ["O", 0.1071, 0.8161, 0.5535], ["Si", 0.6684, 0.3817, 0.7109], ["Si", 0.3868, 0.5308, 0.6932], ["O", 0.0891, 0.5961, 0.5349], ["O", 0.9516, 0.876, 0.5089], ["O", 0.7938, 0.6681, 0.3966], ["O", 0.7873, 0.1699, 0.3157], ["Si", 0.0618, 0.2959, 0.4924], ["Si", 0.6797, 0.0649, 0.3489], ["O", 0.477, 0.2721, 0.4755], ["Nb", 0.5046, 0.7868, 0.5611], ["O", 0.3838, 0.0514, 0.4247], ["Si", 0.4136, 0.0062, 0.8136], ["O", 0.0398, 0.5105, 0.7131], ["O", 0.676, 0.2213, 0.5821], ["O", 0.1799, 0.7769, 0.2856], ["O", 0.6166, 0.9261, 0.3241], ["Si", 0.2765, 0.8088, 0.331], ["O", 0.3246, 0.7066, 0.7868], ["O", 0.7195, 0.6399, 0.4869], ["Nb", 0.4567, 0.4045, 0.35], ["O", 0.8549, 0.5119, 0.5817], ["O", 0.9555, 0.0486, 0.6962], ["Nb", 0.1203, 0.547, 0.8748], ["Nb", 0.0495, 0.9324, 0.5683], ["O", 0.3038, 0.9402, 0.7743], ["O", 0.6967, 0.7417, 0.3237], ["O", 0.4752, 0.4929, 0.4951], ["Nb", 0.8875, 0.4101, 0.4511], ["O", 0.4078, 0.8585, 0.5325], ["O", 0.388, 0.0981, 0.8474], ["O", 0.0017, 0.2383, 0.5432], ["O", 0.6555, 0.9615, 0.6756], ["O", 0.4036, 0.7896, 0.6194], ["O", 0.355, 0.3208, 0.2966], ["O", 0.38, 0.4626, 0.7425], ["H", 0.9951, 0.8454, 0.1951], ["H", 0.3234, 0.364, 0.2777], ["H", 0.867, 0.1728, 0.3161], ["H", 0.5768, 0.6892, 0.2488], ["H", 0.5209, 0.3111, 0.8938], ["H", 0.7681, 0.0612, 0.7655], ["H", 0.1658, 0.3655, 0.8693], ["H", 0.5568, 0.7248, 0.8175]]}, "structure_after_r2scan": {"lattice_angstrom": [[12.271, 0.0, 0.0], [-6.135, 10.627, 0.0], [0.0, 0.0, 28.396]], "sites_fractional": [["Mo", 0.186, 0.7113, 0.0551], ["Te", 0.8485, 0.3724, 0.9918], ["Te", 0.8512, 0.3745, 0.1191], ["Mo", 0.3519, 0.041, 0.0555], ["Te", 0.0173, 0.7128, 0.9932], ["Te", 0.0176, 0.7057, 0.1182], ["Mo", 0.1859, 0.211, 0.0556], ["Te", 0.8523, 0.8758, 0.9928], ["Te", 0.8504, 0.8749, 0.1203], ["Mo", 0.3543, 0.5413, 0.0553], ["Te", 0.0168, 0.2065, 0.9922], ["Te", 0.0185, 0.2095, 0.1191], ["Mo", 0.5163, 0.8739, 0.0558], ["Te", 0.1862, 0.5421, 0.9936], ["Te", 0.1851, 0.5418, 0.1176], ["Mo", 0.5169, 0.3749, 0.0555], ["Te", 0.1841, 0.042, 0.9929], ["Te", 0.1876, 0.0454, 0.1189], ["Mo", 0.6857, 0.7092, 0.056], ["Te", 0.3517, 0.3748, 0.9913], ["Te", 0.3524, 0.376, 0.1193], ["Mo", 0.8517, 0.041, 0.0565], ["Te", 0.5199, 0.7093, 0.992], ["Te", 0.5181, 0.7079, 0.1191], ["Mo", 0.6846, 0.2083, 0.056], ["Te", 0.3522, 0.876, 0.9914], ["Te", 0.3508, 0.875, 0.1193], ["Mo", 0.851, 0.5399, 0.0551], ["Te", 0.5183, 0.2083, 0.9924], ["Te", 0.5177, 0.2085, 0.1189], ["Mo", 0.0176, 0.8769, 0.0572], ["Te", 0.6848, 0.5422, 0.9922], ["Te", 0.6848, 0.5408, 0.1187], ["Mo", 0.0154, 0.3732, 0.0551], ["Te", 0.6848, 0.0409, 0.9929], ["Te", 0.6835, 0.0409, 0.1192], ["O", 0.0926, 0.6812, 0.6352], ["O", 0.1811, 0.5438, 0.6161], ["Si", 0.3904, 0.7481, 0.8365], ["Nb", 0.8576, 0.0504, 0.4359], ["O", 0.7463, 0.4238, 0.483], ["O", 0.5763, 0.4415, 0.4122], ["O", 0.6986, 0.5197, 0.699], ["O", 0.8482, 0.1307, 0.6067], ["Nb", 0.8736, 0.7466, 0.4636], ["O", 0.1692, 0.0605, 0.3987], ["Nb", 0.16, 0.5587, 0.7641], ["Si", 0.9556, 0.1449, 0.732], ["O", 0.7869, 0.3577, 0.7048], ["O", 0.0347, 0.4, 0.4745], ["Si", 0.4331, 0.0721, 0.3716], ["O", 0.4293, 0.1678, 0.6018], ["O", 0.9521, 0.0642, 0.3689], ["O", 0.0091, 0.5586, 0.9146], ["O", 0.5809, 0.077, 0.5012], ["O", 0.8205, 0.2746, 0.4177], ["O", 0.5498, 0.7457, 0.3977], ["O", 0.2419, 0.1667, 0.4894], ["O", 0.0858, 0.3755, 0.8857], ["Nb", 0.3824, 0.9348, 0.4857], ["O", 0.6327, 0.9659, 0.5768], ["Nb", 0.7591, 0.6364, 0.333], ["O", 0.4377, 0.8976, 0.8367], ["Nb", 0.2595, 0.6895, 0.6554], ["Si", 0.098, 0.7189, 0.513], ["O", 0.5493, 0.2828, 0.6793], ["O", 0.5573, 0.3447, 0.8658], ["O", 0.4467, 0.5374, 0.345], ["O", 0.3014, 0.6002, 0.7019], ["O", 0.1717, 0.7285, 0.3767], ["O", 0.0195, 0.8021, 0.4123], ["O", 0.4998, 0.6877, 0.2651], ["Si", 0.477, 0.7559, 0.4428], ["Nb", 0.0204, 0.7812, 0.2768], ["Si", 0.2633, 0.9354, 0.7188], ["O", 0.3619, 0.2384, 0.7787], ["O", 0.8237, 0.299, 0.5192], ["O", 0.2875, 0.6805, 0.8787], ["O", 0.9378, 0.3871, 0.6345], ["O", 0.1088, 0.2291, 0.6233], ["O", 0.5269, 0.6197, 0.6796], ["O", 0.9433, 0.0054, 0.587], ["Nb", 0.2525, 0.3102, 0.7804], ["O", 0.5731, 0.0969, 0.3631], ["O", 0.9408, 0.2579, 0.7088], ["Nb", 0.7279, 0.3685, 0.554], ["O", 0.3399, 0.9492, 0.3402], ["O", 0.8515, 0.0758, 0.7728], ["O", 0.7221, 0.0228, 0.3992], ["O", 0.9608, 0.5488, 0.4136], ["O", 0.8477, 0.6805, 0.2686], ["O", 0.8829, 0.7624, 0.728], ["O", 0.359, 0.7391, 0.3295], ["Nb", 0.6021, 0.4496, 0.4736], ["O", 0.6266, 0.3566, 0.7675], ["Nb", 0.3764, 0.2049, 0.5437], ["O", 0.213, 0.7963, 0.4769], ["O", 0.3264, 0.3121, 0.5758], ["O", 0.3339, 0.3251, 0.4052], ["O", 0.4578, 0.8755, 0.4384], ["O", 0.6268, 0.4739, 0.3244], ["O", 0.8808, 0.9056, 0.4324], ["O", 0.2512, 0.3314, 0.8407], ["O", 0.9496, 0.6618, 0.3373], ["Si", 0.0259, 0.6827, 0.3867], ["Nb", 0.7473, 0.9437, 0.6301], ["O", 0.6325, 0.7786, 0.5948], ["O", 0.3527, 0.045, 0.5212], ["O", 0.3112, 0.4306, 0.6517], ["O", 0.3671, 0.0486, 0.6864], ["Nb", 0.3567, 0.5335, 0.4992], ["O", 0.5366, 0.1168, 0.786], ["Nb", 0.0283, 0.5414, 0.5998], ["O", 0.4272, 0.2008, 0.3653], ["O", 0.1613, 0.4192, 0.7748], ["O", 0.6482, 0.6898, 0.765], ["O", 0.7951, 0.053, 0.4944], ["O", 0.1334, 0.9414, 0.7147], ["O", 0.9603, 0.6671, 0.4885], ["O", 0.2197, 0.3737, 0.4946], ["Si", 0.9221, 0.3733, 0.6915], ["Nb", 0.6898, 0.6705, 0.7093], ["O", 0.5041, 0.7206, 0.8437], ["O", 0.251, 0.8039, 0.6998], ["Si", 0.2611, 0.2957, 0.6276], ["O", 0.1929, 0.0695, 0.5721], ["O", 0.0929, 0.1869, 0.7546], ["O", 0.5337, 0.7493, 0.4957], ["O", 0.3416, 0.621, 0.4473], ["O", 0.3691, 0.5985, 0.5589], ["O", 0.028, 0.9076, 0.3166], ["O", 0.003, 0.8518, 0.6315], ["O", 0.7819, 0.8206, 0.6645], ["Nb", 0.5154, 0.7357, 0.3292], ["O", 0.0196, 0.1896, 0.4492], ["Si", 0.9857, 0.1548, 0.5901], ["O", 0.5754, 0.3702, 0.5476], ["O", 0.0707, 0.5588, 0.8172], ["O", 0.3049, 0.2188, 0.6626], ["Nb", 0.7078, 0.1148, 0.5401], ["Nb", 0.4997, 0.246, 0.8109], ["Nb", 0.3227, 0.1835, 0.4334], ["Nb", 0.0123, 0.9585, 0.3782], ["Si", 0.4141, 0.1793, 0.6585], ["Nb", 0.9706, 0.8965, 0.691], ["O", 0.0565, 0.8619, 0.2185], ["O", 0.1109, 0.8138, 0.5545], ["Si", 0.6666, 0.3782, 0.7126], ["Si", 0.3837, 0.5253, 0.6947], ["O", 0.0887, 0.5928, 0.5356], ["O", 0.9475, 0.868, 0.5125], ["O", 0.7895, 0.6703, 0.3977], ["O", 0.7807, 0.156, 0.3183], ["Si", 0.069, 0.2947, 0.4905], ["Si", 0.6695, 0.0491, 0.3499], ["O", 0.4693, 0.2638, 0.4772], ["Nb", 0.4993, 0.7753, 0.564], ["O", 0.3812, 0.0449, 0.427], ["Si", 0.4137, 0.0008, 0.8117], ["O", 0.0367, 0.5067, 0.7132], ["O", 0.6734, 0.2186, 0.5855], ["O", 0.1706, 0.7698, 0.2874], ["O", 0.6041, 0.9134, 0.3233], ["Si", 0.2652, 0.7972, 0.3326], ["O", 0.3167, 0.6925, 0.7866], ["O", 0.7204, 0.6303, 0.4878], ["Nb", 0.453, 0.3951, 0.3506], ["O", 0.853, 0.5102, 0.5827], ["O", 0.9418, 0.042, 0.6913], ["Nb", 0.1165, 0.5412, 0.8811], ["Nb", 0.0481, 0.9245, 0.5703], ["O", 0.2999, 0.9384, 0.7734], ["O", 0.6878, 0.7335, 0.3239], ["O", 0.4777, 0.4916, 0.4946], ["Nb", 0.8888, 0.4024, 0.4542], ["O", 0.4106, 0.8538, 0.535], ["O", 0.3902, 0.0908, 0.8474], ["O", 0.0166, 0.2314, 0.5409], ["O", 0.6662, 0.9622, 0.6748], ["O", 0.4028, 0.7772, 0.6218], ["O", 0.3542, 0.31, 0.2972], ["O", 0.3749, 0.4533, 0.743], ["H", 0.0084, 0.8696, 0.193], ["H", 0.3264, 0.3489, 0.2744], ["H", 0.8544, 0.1485, 0.3141], ["H", 0.5442, 0.6602, 0.2449], ["H", 0.5471, 0.3134, 0.8976], ["H", 0.7669, 0.0579, 0.7671], ["H", 0.1441, 0.3503, 0.8718], ["H", 0.5533, 0.7162, 0.8178]]}, "definitions": "The barrier for holes is the channel's valence edge less the insulator's, and that for electrons is the insulator's conduction edge less the channel's. By our own rule, the glass's valence edge passes over one filled level for every 20 anions, which in oxides usually puts it 0.2 to 0.7 eV under the highest, and with nitrogen can put it further. Its conduction edge passes over up to as many empty levels that are spread over fewer than ten atoms.", "notes_on_the_results": {"caveats": ["The barriers rest on the dipoles of the film's faces, which the potential and the assumed amount of hydrogen set, and the standard errors leave that out. The potential feels no long-range field, and nothing keeps a film unpolarised. So a stack's barriers are for the film's middle, between faces whose own can differ by up to 1 eV in the stacks that count. An insulator that is grown on a sheet may meet it quite differently, and its screening of the sheet's gap isn't included."], "why_null": "Most of this design's stacks have no gap, so charge can cross their interfaces and pin the line-up. The mean barriers are left null, as are those of each stack with no gap."}, "run_times": ["r²SCAN and HSE06 on the channel in our DFT code, 2 runs (3 to 12 atoms): 17 to 235 s each on 16 vCPUs (AMD EPYC, Intel Xeon).", "melt and quench of the film with PET-MAD, 16 runs (154 atoms): 963 to 2,609 s each on 4 vCPUs (AMD EPYC, Intel Xeon).", "relaxation of the sheet on the film with PET-MAD and D3, 16 runs (190 atoms): 459 to 737 s each on 4 vCPUs (AMD EPYC).", "r²SCAN+rVV10 relaxation of the stack in our DFT code, 16 runs (190 atoms): 121 to 253 s each on 16 vCPUs (AMD EPYC, Intel Xeon).", "melt, quench and vibrations of the glass with PET-MAD, on its energy's gradient, 6 runs (99 atoms): 3,130 to 3,443 s each on 4 vCPUs (AMD EPYC).", "r²SCAN relaxation of the glass in our DFT code, 6 runs (99 atoms): 164 to 548 s each on 16 vCPUs (AMD EPYC, Intel Xeon).", "levels of the glass in our DFT code, once with HSE06 and twice with dielectric-dependent PBE0, 6 runs (99 atoms): 202 to 544 s each on 16 vCPUs (AMD EPYC, Intel Xeon)."]}